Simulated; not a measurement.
{"formula": "Sr2Au7Ga12", "space_group": "P-3", "property": "electric field gradients and quadrupole couplings", "method": {"name": "r²SCAN", "program": "dft", "known_error": "These runs use's own PAW data, which differ from the ground state's."}, "notes": ["The gradients are for atoms at rest. Vzz is the tensor's principal value of largest size. A coupling is the size of eQVzz/h, for the isotope's tabulated quadrupole moment Q (Stone, IAEA, INDC(NDS)-0833, 2021). A site's number counts its element's sites in the structure's order.", "Spin–orbit coupling is left out, which can move the gradients at and beside Au. In our tests it moved some heavy elements' by next to nothing, and Bi's in Bi₂Se₃ by over half."], "caution": "Some of these results are doubtful; see the notes after them.", "values": {"sites": {"Sr": {"Vzz_1e21_V_per_m2": -3.34, "asymmetry": 0.0, "isotope": "87Sr", "quadrupole_coupling_size_MHz": 24.6, "highest_NQR_line_MHz": 4.1}, "Au1": {"Vzz_1e21_V_per_m2": 13.4, "asymmetry": 0.0, "Vzz_axis": "along c", "isotope": "197Au", "quadrupole_coupling_size_MHz": 178, "highest_NQR_line_MHz": 88.8}, "Au2": {"Vzz_1e21_V_per_m2": 6.7, "asymmetry": 0.31, "Vzz_axis": "at 38° to its shortest bond (to Ga)", "isotope": "197Au", "quadrupole_coupling_size_MHz": 88.7, "highest_NQR_line_MHz": 45.0}, "Ga1": {"Vzz_1e21_V_per_m2": 2.26, "asymmetry": 0.93, "isotope": "69Ga", "quadrupole_coupling_size_MHz": 9.35, "highest_NQR_line_MHz": 5.31}, "Ga2": {"Vzz_1e21_V_per_m2": -4.7, "asymmetry": 0.9, "isotope": "69Ga", "quadrupole_coupling_size_MHz": 19.4, "highest_NQR_line_MHz": 10.9}}}, "structure": {"cell": {"a": 10.496, "c": 4.304}, "sites": [["Sr", "2d", "1/3", "2/3", 0.2388], ["Au", "1a", 0, 0, 0], ["Au", "6g", 0.106, 0.4055, 0.7244], ["Ga", "6g", 0.0617, 0.6279, 0.7637], ["Ga", "6g", 0.1264, 0.8626, 0.2386]], "relaxed_in": "r²SCAN", "starting_structure": "a calculated one from the Alexandria database"}, "ground_state": {"method": "r²SCAN", "program": "dft", "energy_above_hull_meV_per_atom": 45, "magnetic_order": "none"}, "notes_on_the_results": {"notes": ["At Au2, a coarser mesh of k-points changes the gradient by 8%.", "By Löwdin's projections in the DFT code, Au1's d orbitals hold 9.53 electrons, and dxy + dx²−y² − (dxz + dyz)/2 − dz² is −0.09, with z along the axis of Vzz; Au2's d orbitals hold 9.54 electrons, and dxy + dx²−y² − (dxz + dyz)/2 − dz² is −0.02, with z along the axis of Vzz. These counts move charge from anions to cations, so they compare only between sites with like neighbours, and to about 0.03 electron. A positive imbalance makes Vzz more positive, but uneven p orbitals, which aren't counted, often outweigh it.", "The gradient at Au1 and Au2 is less sure than the known error says. Those of linear gold(I) were 11 to 38% too small, and those of square-planar gold(III) up to 1.9 mm/s off, most of all where the measured one is near zero.", "At Sr, Ga1 and Ga2, a coarser mesh of k-points may change the gradient by up to a quarter, or by 0.04 × 10²¹ V/m² where it is small.", "Where the asymmetry is near 1, Vzz's sign and axis say little."]}, "run_times": {"this_property": ["r²SCAN single point with electric field gradients (21 atoms, 468 k-points): 67 s on 16 vCPUs (Intel Xeon).", "r²SCAN single point with electric field gradients on a coarser k-mesh as a check (21 atoms, 300 k-points): 1.8 min on 4 vCPUs (Intel Xeon).", "r²SCAN single point (21 atoms, 300 k-points): 80 s on 16 vCPUs (Intel Xeon).", "Together these used 46 vCPU-minutes."]}}